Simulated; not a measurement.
{"formula": "C2H3BF4LiN", "space_group": "P2_1/c", "property": "band gap", "method": {"name": "HSE06, without phonons or spin–orbit coupling, but for the values that name the coupling", "program": "dft"}, "notes": ["HSE06's band edges were sought on its k-mesh, at points where the ground state's bands lie at or near their edges, and where its own levels pointed to a narrower gap. So a place that symmetry doesn't fix is usually taken from those bands, and is only rough.", "Coordinates of k are in the reciprocal axes of the conventional cell."], "values": {"band_gap_eV": 8.87, "gap_type": "indirect, but nearly direct", "valence_top_at": "near k = (0.23, 0, 0.19)", "conduction_bottom_at": "zone-boundary point k = (0.5, 0, 0)", "least_direct_gap_eV": 8.88, "least_direct_gap_at": "zone-boundary point k = (0.5, 0, 0)", "band_gap_with_spin_orbit_eV": 8.87}, "structure": {"cell": {"a": 7.588, "b": 8.522, "c": 8.064, "beta": 97.06}, "sites": [["Li", "4e", 0.0885, 0.1116, 0.2662], ["B", "4e", 0.2011, 0.0812, 0.6426], ["C", "4e", 0.2857, 0.6139, 0.5453], ["C", "4e", 0.3851, 0.7255, 0.4606], ["N", "4e", 0.2071, 0.5246, 0.6143], ["H", "4e", 0.2946, 0.7011, 0.8788], ["H", "4e", 0.4738, 0.6631, 0.3867], ["H", "4e", 0.4648, 0.7012, 0.0518], ["F", "4e", 0.067, 0.1885, 0.6739], ["F", "4e", 0.1385, 0.5712, 0.1724], ["F", "4e", 0.2283, 0.0928, 0.4735], ["F", "4e", 0.3562, 0.1111, 0.7444]], "relaxed_in": "r²SCAN+rVV10", "starting_structure": "a measured one from the Crystallography Open Database"}, "ground_state": {"method": "r²SCAN+rVV10", "program": "dft", "energy_above_hull_meV_per_atom": 178, "band_gap_eV": 7.68, "magnetic_order": "none"}, "notes_on_the_results": {"notes": ["At their nearest, the two edges' k-points lie 0.25 Å⁻¹ apart.", "Spin–orbit coupling doesn't change the gap in r²SCAN on this structure, and so is taken not to change HSE06's.", "The remaining notes are on the crystal's structure and ground state.", "Its volume ends 9% smaller than in the measured structure from which it began. The calculation leaves out thermal and zero-point expansion."], "on_the_method": {"known_error": "In our tests on 19 halides to which it gave over 6 eV, HSE06 was 2 eV narrower than the measured gap on average."}}, "run_times": {"this_property": ["HSE06 single point with band energies (48 atoms, 12 k-points, bands at 8 k-points): 51 s on 16 vCPUs (AMD EPYC).", "r²SCAN single point, 2 runs (48 atoms): 9 s (3×3×3 k-mesh) and 18 s (90 k-points) on 16 vCPUs (AMD EPYC).", "r²SCAN single point with band energies, 3 runs (48 atoms, 3×3×3 k-mesh): from 9 s (bands at 17 k-points) to 18 s (bands at 66 k-points) on 16 vCPUs (AMD EPYC), summing to 40 s.", "r²SCAN+SOC single point with band energies (48 atoms, 3×3×3 k-mesh, with a search for the band edges over many further k-points): 27 s on 16 vCPUs (AMD EPYC).", "Together these used 39 vCPU-minutes.", "Of these, the runs added for a study of the band edges with spin–orbit coupling (methods run: r²SCAN, r²SCAN+SOC) used 25 vCPU-minutes.", "A calculation may also rest on runs that weren't added for it."]}}